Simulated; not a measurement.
{"formula": "Ba2PbUO6", "space_group": "Fm-3m", "property": "effective masses", "method": {"name": "r²SCAN without spin–orbit coupling or phonons, as the bare bands' conductivity masses, averaged over each edge's carriers at 300 K", "program": "The DFT code and BoltzTraP2 26.3.1"}, "notes": ["The distance to the next band is the least at one k-point, among the states within 0.1 eV of the edge.", "Values are capped at 50 mₑ. A heavier mass is only rough, and the interpolation's noise can make it far too light.", "In reality an actinide's 5f bands are much changed by spin–orbit coupling and by correlation, which are left out, so the figures for any edge that is made of them are only a rough guide.", "The remaining notes are on the crystal's structure and ground state.", "Where empty 5f levels set the gap, that in r²SCAN can be far narrower than a hybrid functional's, and we haven't tested it against measurement.", "With spin–orbit coupling a gap in r²SCAN is usually too narrow, so it needn't be nearer the real one than the gap without."], "caution": "Some of these results are doubtful; see the notes after them.", "structure": {"cell": {"a": 8.961}, "sites": [["Ba", "8c", 0.25, 0.25, 0.25], ["Pb", "4a", 0, 0, 0], ["U", "4b", 0.5, 0.5, 0.5], ["O", "24e", 0.2686, 0, 0]], "relaxed_in": "r²SCAN", "starting_structure": "a calculated one from the Materials Project"}, "values": {"electron_mass_mₑ": "over 50", "electron_density_of_states_mass_mₑ": "over 50", "conduction_bottom_at": "L", "distance_to_the_next_conduction_band_eV": 0.81, "hole_mass_mₑ": 2.4, "hole_density_of_states_mass_mₑ": 6.0, "effective_density_of_valence_states_at_300_K_per_cm3": 3.7e+20, "valence_top_at": "L", "distance_to_the_next_valence_band_eV": 1.37}, "ground_state": {"method": "r²SCAN", "program": "dft", "energy_above_hull_meV_per_atom": 115, "magnetic_order": "none"}, "notes_on_the_results": {"notes": ["Electrons, whose edge lies at L: 2300 mₑ in all directions. Their density-of-states mass, with all bands and valleys, is 52 mₑ. At the edge's own wavevector, the next band lies 0.88 eV higher. Among the states within 0.1 eV of the edge, that vertical distance falls to about 0.81 eV.", "With spin–orbit coupling the conduction bottom is at X, so the electrons' masses may differ from these.", "The gap of these bands, 1.21 eV, is well under HSE06's with spin–orbit coupling, 2.46, so their edges may be other states than the real ones, or have other shapes."], "on_the_method": {"known_error": "We have no test on bands as narrow as its electrons', whose masses depend strongly on the functional, and whose real carriers often hop as small polarons."}}, "run_times": {"this_property": ["r²SCAN single point with band energies, 3 runs (10 atoms, 4×4×4 k-mesh): from 6 s (bands at 20 k-points) to 13 s (bands at 110 k-points) on 4 vCPUs (AMD EPYC), summing to 25 s.", "r²SCAN single point with band energies, 2 runs (10 atoms, 4×4×4 k-mesh, bands at 320 k-points): 10 to 12 s each on 16 vCPUs (AMD EPYC).", "BoltzTraP2, band interpolation and Boltzmann transport (10 atoms, 2 bands, 114 irreducible k-points): 5 s on 4 vCPUs (Intel Xeon).", "Together these used 7.9 vCPU-minutes."]}}